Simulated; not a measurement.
{"step": "CH2CH* → CH2* + CH*", "face": "TiN(100)", "about": "Part of a network of reactions for the thermal atomic layer deposition of TiN on itself. The slab was cut from the crystal at rev-vdW-DF2's lattice (a = 4.230 Å), and is 6.4 Å thick, with its lowest 50% of atoms held and N and Ti outermost. In rev-vdW-DF2 it had the lowest surface energy of 6 endings with the film's own formula, of 6 low-index faces that aren't polar, each in its smallest cell. In rev-vdW-DF2's tests of this slab with Cl, CO and an adatom, a finer k-mesh than the energies' moved an energy of adsorption by up to 0.03 eV (1.4%), a wider cell (where the site was the same) by 0.010 eV (0.5%), and more held layers by 0.12 eV (6.2%), where the percentages are of those energies' mean size. Its low work function can bring the program's warning of density in the vacuum, but 7.5 Å more vacuum moved the energies of NH₃, NH₂ and Br by under 0.001 eV (0.1% of their binding). Vibrations are taken on a rigid slab, so by the reduced mass the stretch of a bond to one of its N, other than H's, can be a quarter or more too low.", "method": "Plane-wave PAW DFT in our DFT code. rev-vdW-DF2 made the structures and vibrations, from starts that learned potentials proposed, and r²SCAN+rVV10, optB88-vdW and RPBE are single points on those structures. optB88-vdW is close kin to rev-vdW-DF2, so their agreement shows little, and RPBE has no dispersion, so it binds large fragments too weakly. A star marks what is adsorbed. Each fragment is alone in its cell on a clean face, where a film that grows is crowded and rough. Energies are electronic, with no zero-point energy unless they say so. The slab is Ti48N48, with its lowest 48 atoms held, in a cell of 1.07 nm² by 25 Å, with a dipole correction. Its k-mesh is 2×2 shifted for structures and 3×3 for energies, which are extrapolated from a Gaussian smearing of 0.2 eV. Each energy had a search for lower electronic states. rev-vdW-DF2's also tested for a magnet, and the other methods have spin only where it found one. Wavenumbers are with the slab held still, so by the reduced mass the stretch of a bond to one of its atoms is too low, by up to about half where that atom is much the lighter. Reactants and products are each at their lowest found, and apart, from runs that aren't among those timed here. Atoms count as bonded within 1.22 times the sum of their covalent radii plus 0.1 Å, and hollows of different stacking aren't told apart.", "search": "The learned potential PET-MAD began 18 scans and 40 guesses with the bonds half made, and refined the lowest, which it also tried at 24 other places. Another learned potential climbed from 32 copies of the lowest tops. DFT tried 3 of the lowest paths, and a lower one may exist. Moves between sites and conformers are taken to be faster than the step. One calculator jumped between all these structures, which is the likely cause of any warning on its trajectory's energy.", "known_errors": ["Against 15 barriers of small molecules on Ru, Rh, Ir and NiAl, derived from measurements (three are those of functionals that match molecular beams, one of them RPBE), the mean absolute error was 0.41 eV (46% of the mean size) in rev-vdW-DF2, 0.50 (55%) in r²SCAN+rVV10, 0.35 (39%) in optB88-vdW and 0.16 (18%) in RPBE. On average rev-vdW-DF2 put the 7 from the gas 0.56 eV (77%) too low, the 5 splittings on the surface 0.29 eV (31%) too low and the 3 recombinations 0.28 eV (22%) too high. In rev-vdW-DF2, 29 differences between them of over 0.2 eV (0.87 on average) were 58% off, and 86% had the right sign. So rev-vdW-DF2 missed our pass mark (0.2 eV and 25%, with differences under 50% off and 85% right in sign). RPBE met it. Trends between faces are barely tested. No measured case had a halogen, a precursor or a large ligand, or was on Mo or a silicide.", "A random 162 steps were searched again on PET-MAD alone, about three times as hard and from another seed. In rev-vdW-DF2 its top was over 0.1 eV lower (about 14% of a typical barrier) in 24, and that much higher in 11. Only 10 of the lower ones were converged saddles that lead to the products, and those were at most 0.5 eV lower.", "As a test of the program alone, VASP made r²SCAN+rVV10 single points on the same structures for 1099 steps of smaller fragments without spin. Its barriers differed from our DFT code's by a mean 0.004 eV (0.6% of their mean size), and by at most 0.03."], "outcome": "The top is a saddle that was converged on DFT's forces, with a negative curvature along its mode. DFT relaxations from its two sides gave the structures before and after it. Those could stop at 0.05 eV/Å, so either may be a shelf and no true minimum.", "top_above_the_reactants_eV": {"rev-vdW-DF2": 2.22, "r²SCAN+rVV10": 2.26, "optB88-vdW": 2.26, "RPBE": 2.52, "range": "0.30 eV, 13% of their mean size (0.04 eV without RPBE)"}, "reaction_energy_eV": {"rev-vdW-DF2": 1.62, "r²SCAN+rVV10": 1.71, "optB88-vdW": 1.79, "RPBE": 2.15, "range": "0.53 eV, 29% of their mean size (0.17 eV without RPBE)", "signs": "agree"}, "rates": {"about": "By transition-state theory, at kT/h over the highest in free energy of the top and the two sides, with no tunnelling, diffusion or count of equivalent paths. Where two fragments meet, a constant is per site, and is to be multiplied by both coverages. The adsorbate's atoms vibrate harmonically on a rigid slab, with imaginary modes and those under 50 cm⁻¹ raised to that, which understates the entropy of what is loosely bound.", "°C": [200, 300, 400], "forward": {"rev-vdW-DF2_zero_point_change_to_the_top_eV": -0.11, "rev-vdW-DF2_prefactor_over_the_top_at_300_°C_per_s": "7.2e+11", "log10_rate_constant_per_s": {"rev-vdW-DF2": [-10.7, -6.7, -3.9], "r²SCAN+rVV10": [-11.1, -7.1, -4.2], "optB88-vdW": [-11.1, -7.1, -4.2], "RPBE": [-13.9, -9.3, -6.1], "range": [3.2, 2.6, 2.2], "range_without_RPBE": [0.4, 0.4, 0.3]}}, "backward": {"rev-vdW-DF2_zero_point_change_to_the_top_eV": -0.07, "rev-vdW-DF2_prefactor_over_the_top_at_300_°C_per_s": "1.1e+13", "log10_rate_constant_per_s": {"rev-vdW-DF2": [7.3, 8.3, 9.1], "r²SCAN+rVV10": [7.8, 8.8, 9.5], "optB88-vdW": [8.6, 9.4, 10.1], "RPBE": [9.7, 10.4, 10.8], "range": [2.4, 2.1, 1.7], "range_without_RPBE": [1.3, 1.1, 1.0]}}}, "in_rev-vdW-DF2": {"apart": {"CH2CH*": "C to 1 Ti", "CH2*": "C to 1 N and 1 Ti", "CH*": "C to 1 N and 2 Ti"}, "along_the_path": {"before": {"eV_against_the_top_on_the_structures_mesh": -1.82, "parting_C1–C3_Å": 1.5, "bonded": "C to 1 N and 2 Ti; C to 1 Ti"}, "top": {"eV_against_the_top_on_the_structures_mesh": 0.0, "parting_C1–C3_Å": 2.95, "bonded": "C to 1 N and 3 Ti; C to 1 Ti"}, "after": {"eV_against_the_top_on_the_structures_mesh": -0.3, "parting_C1–C3_Å": 3.92, "bonded": "C to 1 N and 2 Ti; C to 2 Ti"}}, "at_the_top": {"bonds_to_the_slab_Å": {"C1–N(s)": [1.39], "C1–Ti(s)": [2.08, 2.49, 2.55], "C3–Ti(s)": [1.98]}, "own_bonds_Å": {"C1–H2": 1.1, "C3–H4": 1.1, "C3–H5": 1.1}, "bader_charge_e": -0.74, "bader_charges_e": {"C1": -0.17, "H2": 0.04, "C3": -0.58, "H4": -0.02, "H5": -0.01}, "work_function_eV": {"clean": 3.17, "with_it": 3.64}, "d_band_centre_of_the_bonded_atoms_when_clean_eV": 0.79, "largest_move_of_a_slab_atom_Å": 0.45, "wavenumbers_cm-1": "102i 139 178 310 431 442 539 541 689 804 1063 1287 2924 2977 3015", "structure_Å": "C1 0.00 0.00 1.21; H2 -0.29 0.55 2.12; C3 2.30 1.57 2.18; H4 1.80 2.41 2.67; H5 2.94 1.02 2.89; Ti(s) 2.09 1.00 0.29; Ti(s) -2.18 0.07 -0.12; Ti(s) 0.42 -1.61 -0.04; N(s) -0.04 0.64 -0.02"}}, "run_times": ["a search for a fragment's poses with the learned potential PET-MAD (101 atoms): 144 s on 16 vCPUs (AMD EPYC).", "a search for a step's saddles with the learned potential PET-MAD (101 atoms): 1,303 s on 16 vCPUs (AMD EPYC).", "rev-vdW-DF2 search for a saddle and its ends in our DFT code, with the learned potential PET-MAD choosing the steps, 2 runs (101 atoms): 636 to 1,547 s each on 16 vCPUs (Intel Xeon).", "rev-vdW-DF2 relaxation of a slab in our DFT code (96 atoms): 72 s on 16 vCPUs (Intel Xeon).", "rev-vdW-DF2 single point on a slab in our DFT code, with a search for lower electronic states, 3 runs (96 to 101 atoms): 53 to 366 s each on 16 vCPUs (AMD EPYC, Intel Xeon).", "r²SCAN+rVV10 single point on a slab in our DFT code, with a search for lower electronic states, 2 runs (96 to 101 atoms): 141 to 193 s each on 16 vCPUs (AMD EPYC).", "optB88-vdW single point on a slab in our DFT code, with a search for lower electronic states, 2 runs (96 to 101 atoms): 53 to 95 s each on 16 vCPUs (AMD EPYC).", "RPBE single point on a slab in our DFT code, with a search for lower electronic states, 2 runs (96 to 101 atoms): 125 to 151 s each on 16 vCPUs (AMD EPYC, Intel Xeon).", "searches for saddles and their ends with a learned potential, and not DFT (101 atoms): 27 s on one shared H100.", "rev-vdW-DF2 force constants of an adsorbate by finite differences in our DFT code (101 atoms): 571 s on 16 vCPUs (AMD EPYC)."]}